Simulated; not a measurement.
{"material": "amorphous Hf₅₉Al₁₈Zr₁₈Ti₅ oxide", "nominal_atomic_percent": {"Al": 6.19, "Hf": 20.27, "O": 65.64, "Ti": 1.72, "Zr": 6.19}, "how_its_cells_were_made": "The learned potential PET-MAD-S 1.6 cooled 6 melts of about 99 atoms (starting temperature 3900 to 4400 K) at 86 to 96 K/ps, with its pressure corrected to DFT's, to 45% of their starting temperature, and then to 300 K in a few ps. VASP, in r²SCAN+rVV10 without spin, then relaxed each glass's atoms and volume at 0 K. Springs kept the hot anions from pairing. So fast a quench leaves more disorder than a real glass has, and the composition may really crystallise or unmix.", "cell": "Number 1 of 6. One cell's values scatter about the glass's.", "atoms_in_the_cell": {"Al": 6, "Hf": 20, "O": 65, "Ti": 2, "Zr": 6}, "structure": {"method": "A learned potential's quench, last relaxed in r²SCAN+rVV10 by our DFT code.", "cubic_cell_side_angstrom": 10.465, "positions_angstrom": {"Al": [[6.07, 9.25, 0.19], [10.25, 2.44, 5.59], [3.1, 6.78, 6.71], [10.15, 8.03, 7.51], [7.48, 9.57, 8.14], [1.97, 3.9, 6.68]], "Hf": [[3.75, 1.56, 6.23], [8.94, 1.47, 10.36], [5.36, 1.08, 1.81], [3.81, 4.14, 9.13], [1.1, 3.44, 0.93], [6.83, 3.51, 4.91], [0.8, 0.7, 8.06], [3.74, 6.66, 1.21], [9.87, 3.74, 8.31], [7.85, 6.05, 6.92], [1.2, 6.31, 9.33], [8.61, 1.73, 2.92], [5.16, 6.96, 8.78], [6.48, 10.42, 4.99], [3.93, 9.98, 8.75], [3.65, 9.04, 4.18], [5.76, 6.67, 4.5], [1.02, 7.04, 2.55], [0.75, 9.59, 0.52], [3.72, 4.1, 3.25]], "O": [[3.86, 7.32, 5.21], [2.28, 5.35, 2.05], [9.48, 5.73, 8.33], [3.08, 6.08, 9.77], [5.1, 5.28, 0.04], [6.21, 7.06, 6.49], [0.31, 2.36, 9.59], [6.6, 1.44, 3.6], [2.27, 5.3, 5.62], [0.18, 5.06, 0.07], [5.1, 4.57, 4.74], [10.04, 10.4, 9.52], [9.51, 7.06, 6.03], [9.16, 0.17, 1.48], [7.83, 5.38, 0.85], [3.53, 3.25, 7.31], [8.71, 2.66, 4.74], [2.02, 10.25, 4.56], [7.01, 6.12, 8.86], [4.57, 10.29, 5.57], [7.5, 3.94, 6.94], [2.96, 7.95, 2.63], [7.2, 1.91, 1.08], [8.41, 8.11, 7.98], [0.1, 9.64, 6.78], [9.71, 2.75, 1.56], [5.62, 3.14, 9.31], [1.44, 0.73, 1.61], [3.82, 0.29, 2.83], [4.17, 5.65, 7.62], [1.61, 7.62, 0.64], [1.11, 7.65, 4.57], [7.42, 0.03, 6.68], [7.39, 7.2, 3.11], [8.21, 3.2, 9.44], [0.09, 1.23, 4.1], [4.83, 7.97, 0.18], [5.92, 2.05, 5.97], [9.69, 1.93, 7.27], [4.87, 0.18, 0.08], [8.48, 9.95, 4.05], [2.08, 10.15, 9.65], [1.49, 2.22, 6.24], [9.51, 7.07, 1.6], [7.58, 5.49, 4.85], [4.82, 5.93, 2.73], [5.7, 8.72, 4.08], [4.95, 1.02, 7.96], [0.14, 8.98, 2.65], [6.52, 9.82, 1.84], [3.67, 8.14, 7.88], [2.62, 0.28, 7.36], [5.94, 8.99, 8.78], [10.44, 4.23, 6.19], [3.52, 2.37, 4.37], [1.29, 7.0, 7.26], [4.9, 3.13, 1.92], [7.7, 8.42, 0.22], [1.87, 3.05, 2.78], [10.42, 7.92, 9.36], [7.46, 3.79, 2.84], [7.53, 0.59, 9.16], [2.78, 3.15, 10.45], [10.39, 5.56, 3.65], [1.48, 4.44, 8.31]], "Ti": [[0.49, 6.03, 5.41], [2.13, 1.23, 3.21]], "Zr": [[6.71, 2.09, 7.93], [8.63, 6.77, 10.0], [8.32, 8.82, 2.22], [6.54, 3.88, 0.57], [0.09, 9.62, 4.65], [8.47, 5.55, 2.82]]}}, "density": {"method": "The volume that VASP's r²SCAN+rVV10 gave after the learned potential's quench.", "known_error": "It was 4% from the measured density (root mean square) in 45 oxide glasses and dense films.", "g_per_cm3": 7.84}, "thermal_conductivity": {"method": "Calculated by the harmonic theory of Allen and Feldman, in r²SCAN+rVV10 without spin, by our plane-wave PAW DFT code. That relaxed the cell's atoms again at its volume, to 0.003 eV/Å, and found its force constants by perturbation theory, at 500 eV and Γ. They were interpolated to 4×4×4 wavevectors, with the long-ranged forces of the Born charges. A mode's diffusivity sums its couplings to the others by the heat flux, and we gave that sum's delta function a Gaussian's standard deviation of 1.2 meV, which is four spacings of the lower half of the modes. The modes have Bose–Einstein statistics, and the structure is frozen at every temperature. Anharmonicity, the long free paths of sound waves, any electrons' heat and a film's interfaces are left out.", "known_error": "It usually reads low, and it failed its check on films. For about 55 bulk oxide glasses at room temperature, it gave a median 0.8 of the measured value, and 0.65 to 1.1 for eight in ten. About a quarter of those were measured as diffusivities, which we multiplied by our own heat capacities. For 19 oxide and nitride films the median was 0.8 too, but that range was 0.5 to 1.6, and it predicted the changes between one laboratory's films no better than assuming none. In–Zn and In–Ga–Zn oxides read 0.45 to 0.75, and no oxide of Hf or Zr could be checked. Other temperatures are nearly unchecked, and the cold values can be much lower still, as Si₃N₄'s was at 100 K.", "at_300_k_w_per_m_k": 0.894, "along_x_y_and_z_at_300_k_w_per_m_k": [0.894, 0.849, 0.939], "by_temperature_w_per_m_k": {"100 K": 0.385, "150 K": 0.566, "200 K": 0.71, "250 K": 0.817, "300 K": 0.894, "400 K": 0.992, "500 K": 1.05, "600 K": 1.08}}, "dielectric_response": {"method": "Perturbation theory in r²SCAN+rVV10 by our DFT code, on a shifted 2×2×2 mesh, with the ions' part from the harmonic modes at Γ. One soft mode can dominate that part in a cell.", "known_error": "These weren't themselves checked against measurements. In 356 oxide cells both constants were a median 2% above those of a method in VASP, whose static constant erred by about 25% against measured oxides. That one was 1.6 to 1.8 times too high for five of nine films with much La or Zr, and only 0.4 to 0.6 of the four highest measured constants, those of Nb₂O₅, SrTa₂O₆, LaLuO₃ and a bismuth borate.", "electronic_dielectric_constant": 4.41, "static_dielectric_constant": 22.3, "mean_born_charges_e": {"Al": 3.04, "Hf": 5.0, "O": -2.44, "Ti": 4.87, "Zr": 5.13}}, "run_times": ["r²SCAN+rVV10 relaxation, perturbation theory with a field and Allen–Feldman sums in our DFT code (99 atoms): 699 s on 16 vCPUs (AMD EPYC)."]}